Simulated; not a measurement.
{"material": "amorphous Zr₀.₉Ti₀.₁O₂ on GaN", "family": "amorphous insulators on GaN and silicon carbide", "design": {"channel": "GaN", "host": "Zr", "guest": "Ti", "share": 0.1, "nitrogen": 0}, "what": "one cell of amorphous Zr₀.₉Ti₀.₁O₂", "formula": "Ti3Zr30O66", "method": "Quenched from the melt with the learned potential PET-MAD, which also gave the vibrations, and relaxed with its cell in r²SCAN (our DFT code). The gap with vibrations is from one snapshot, so its difference from the gap at rest is noisy. A gap is at Γ. It passes over one filled level for every 20 anions, and up to as many empty ones that are spread over fewer than ten atoms. The optical permittivity is from r²SCAN in VASP.", "check_against_measurements": {"summary": "Barriers for holes were compared with 18 photoemission values from three groups, mostly of simple oxides on GaN. A change of insulator within one group's values was 0.63 eV off, against 1.03 eV for predicting no change, but among the metal oxides alone it was hardly better than predicting no change. Barriers for electrons failed the same check (1.6 eV off, no better than no change), and oxynitrides, the interface's own dipole and the other properties are unchecked.", "properties": {"barrier for holes": {"bar": "missed, with an error in a change of 0.63 eV, where 0.5 was allowed and predicting no change gives 1.03", "least_change_taken_as_resolved": "0.65 eV"}}, "failed": {"barrier for electrons": "an error in a change of 1.63 eV, against a bar of 0.50 and 1.60 for predicting no change"}}, "known_limit": "Against 12 measured cases on GaN and SiC, ten of this method's conduction edges were within about 0.8 eV, as often high as low. MgO's was about 3 eV too low, and that of an oxide of Al and Ti 1.5 eV too high. So a change in the barrier for electrons between insulators was no better than predicting none.", "caveats": ["By our own rule, a cell is partly crystallised if its cations' strongest Bragg peak is over half a perfect crystal's. Glassy ones have 0.15 to 0.4 of it, and some lie between.", "The hybrid's gaps of these glasses can miss those of real films by about 2 eV either way. Silica's is 9.9 eV against a measured 8.9 (Afanas'ev and Stesmans, 2000), and MgO's barriers on GaN are 2.3 eV for holes and 0.1 for electrons, against a measured 1.2 and 2.8 (Supardan and colleagues, 2019)."], "quench_ps": 14.7, "partly_crystallised": false, "density_g_cm3": 5.034, "optical_permittivity_zz": 4.513, "gap_ev": {"r2scan": 4.136, "hse06": 5.354, "dielectric_dependent_pbe0": 5.844, "dielectric_dependent_pbe0_with_vibrations": 5.613}, "cations": {"Ti": {"anions_around": 5.667, "median_bond_angstrom": 1.915}, "Zr": {"anions_around": 6.433, "median_bond_angstrom": 2.128}}, "largest_force_left_ev_angstrom": 0.041, "structure_from_learned_potential": {"lattice_angstrom": [[10.927, 0.0, 0.0], [0.0, 10.927, 0.0], [0.0, 0.0, 10.927]], "sites_fractional": [["Ti", 0.0409, 0.7022, 0.83], ["Zr", 0.6034, 0.7616, 0.4628], ["Ti", 0.0085, 0.3867, 0.8947], ["Zr", 0.3813, 0.3267, 0.4608], ["Zr", 0.531, 0.3579, 0.1306], ["O", 0.4439, 0.1435, 0.4965], ["O", 0.716, 0.298, 0.1196], ["Zr", 0.7301, 0.9844, 0.6005], ["O", 0.6705, 0.2065, 0.4154], ["O", 0.0621, 0.0685, 0.7352], ["O", 0.0452, 0.2884, 0.1979], ["O", 0.447, 0.2577, 0.2909], ["O", 0.3017, 0.278, 0.6429], ["Zr", 0.5398, 0.0899, 0.3415], ["O", 0.2487, 0.7557, 0.1896], ["O", 0.7191, 0.1907, 0.8808], ["O", 0.0655, 0.5319, 0.424], ["O", 0.6073, 0.7377, 0.0858], ["Zr", 0.67, 0.62, 0.2209], ["O", 0.2603, 0.0331, 0.6371], ["O", 0.2308, 0.1688, 0.1406], ["O", 0.3564, 0.0729, 0.86], ["Zr", 0.8184, 0.8641, 0.9192], ["O", 0.6383, 0.5119, 0.0766], ["Zr", 0.3331, 0.6957, 0.6518], ["O", 0.2517, 0.519, 0.6459], ["Zr", 0.1422, 0.1695, 0.5739], ["Zr", 0.5599, 0.6079, 0.9378], ["O", 0.7415, 0.7988, 0.5924], ["O", 0.8183, 0.159, 0.6187], ["O", 0.2226, 0.4135, 0.893], ["O", 0.3059, 0.469, 0.359], ["O", 0.0513, 0.3163, 0.6384], ["O", 0.0302, 0.9688, 0.2071], ["O", 0.1492, 0.7689, 0.7231], ["Zr", 0.8434, 0.9371, 0.2565], ["Zr", 0.0461, 0.1237, 0.0996], ["O", 0.7012, 0.5348, 0.8352], ["O", 0.8452, 0.5418, 0.2455], ["O", 0.8551, 0.3432, 0.3901], ["Zr", 0.6738, 0.3522, 0.8023], ["O", 0.7728, 0.773, 0.3222], ["O", 0.8871, 0.0469, 0.9797], ["O", 0.8234, 0.9686, 0.7607], ["Zr", 0.4202, 0.1239, 0.6798], ["Zr", 0.2517, 0.5391, 0.0304], ["Zr", 0.9022, 0.1417, 0.8093], ["O", 0.1806, 0.9756, 0.011], ["Zr", 0.5217, 0.9027, 0.8487], ["O", 0.0225, 0.8598, 0.9044], ["O", 0.5136, 0.2789, 0.7346], ["Zr", 0.221, 0.3359, 0.2403], ["O", 0.8822, 0.8203, 0.0951], ["O", 0.8224, 0.0042, 0.431], ["O", 0.0338, 0.5314, 0.7908], ["O", 0.1572, 0.5088, 0.1814], ["O", 0.2118, 0.2535, 0.4141], ["Zr", 0.434, 0.7963, 0.16], ["Zr", 0.7591, 0.6249, 0.6789], ["O", 0.5083, 0.4249, 0.5386], ["O", 0.6311, 0.7588, 0.832], ["O", 0.4031, 0.636, 0.0488], ["O", 0.876, 0.3342, 0.8087], ["O", 0.5176, 0.7076, 0.3052], ["O", 0.9215, 0.6106, 0.5857], ["Zr", 0.9078, 0.6378, 0.3918], ["Zr", 0.0723, 0.4888, 0.609], ["Zr", 0.7168, 0.1199, 0.0578], ["O", 0.3491, 0.3919, 0.1107], ["O", 0.4195, 0.9801, 0.2246], ["O", 0.5124, 0.4089, 0.9204], ["O", 0.9416, 0.434, 0.0307], ["O", 0.8708, 0.1429, 0.1896], ["O", 0.5199, 0.1712, 0.0695], ["O", 0.6616, 0.9619, 0.9626], ["O", 0.4193, 0.8936, 0.004], ["O", 0.5853, 0.9443, 0.4605], ["O", 0.7312, 0.4333, 0.6356], ["Zr", 0.202, 0.6326, 0.3364], ["Zr", 0.0795, 0.8227, 0.1009], ["Ti", 0.8578, 0.1785, 0.454], ["Zr", 0.8741, 0.3593, 0.1958], ["O", 0.6768, 0.0113, 0.2165], ["O", 0.4133, 0.5882, 0.8021], ["O", 0.5714, 0.013, 0.7041], ["O", 0.2701, 0.7167, 0.4799], ["O", 0.032, 0.733, 0.294], ["O", 0.5089, 0.6965, 0.5977], ["Zr", 0.3621, 0.0682, 0.0604], ["Zr", 0.1938, 0.9523, 0.8053], ["O", 0.1214, 0.6687, 0.9803], ["Zr", 0.3674, 0.4105, 0.7758], ["O", 0.0131, 0.1324, 0.4524], ["Zr", 0.6707, 0.403, 0.4589], ["O", 0.8691, 0.7127, 0.8112], ["O", 0.5988, 0.4535, 0.2891], ["O", 0.7149, 0.5945, 0.4551], ["O", 0.3605, 0.8469, 0.7641], ["O", 0.0401, 0.2195, 0.9324]]}, "structure_after_r2scan": {"lattice_angstrom": [[10.879, 0.076, 0.056], [0.076, 11.057, -0.007], [0.056, -0.007, 10.795]], "sites_fractional": [["Ti", 0.0429, 0.7021, 0.8299], ["Zr", 0.6032, 0.7641, 0.4649], ["Ti", 0.0096, 0.3852, 0.8916], ["Zr", 0.3776, 0.3289, 0.4607], ["Zr", 0.5295, 0.3568, 0.1318], ["O", 0.4421, 0.1447, 0.4953], ["O", 0.7157, 0.2999, 0.1102], ["Zr", 0.7335, 0.9843, 0.6001], ["O", 0.6686, 0.2074, 0.4142], ["O", 0.0628, 0.0684, 0.7354], ["O", 0.0449, 0.2921, 0.198], ["O", 0.4433, 0.2596, 0.2898], ["O", 0.3014, 0.2751, 0.6447], ["Zr", 0.5383, 0.0906, 0.3414], ["O", 0.2471, 0.7643, 0.1932], ["O", 0.7197, 0.189, 0.8772], ["O", 0.0663, 0.533, 0.4219], ["O", 0.6073, 0.7362, 0.0884], ["Zr", 0.6666, 0.6162, 0.2251], ["O", 0.2627, 0.0336, 0.6371], ["O", 0.23, 0.1698, 0.1409], ["O", 0.3608, 0.0683, 0.8609], ["Zr", 0.8201, 0.8657, 0.9189], ["O", 0.6328, 0.5113, 0.0802], ["Zr", 0.3343, 0.6931, 0.6525], ["O", 0.2556, 0.5156, 0.6405], ["Zr", 0.1428, 0.1696, 0.5746], ["Zr", 0.5581, 0.6086, 0.9402], ["O", 0.7435, 0.7994, 0.5917], ["O", 0.8171, 0.16, 0.6169], ["O", 0.2256, 0.4067, 0.887], ["O", 0.3061, 0.4696, 0.3563], ["O", 0.0536, 0.3171, 0.6429], ["O", 0.0263, 0.9697, 0.2071], ["O", 0.1509, 0.7671, 0.7204], ["Zr", 0.8419, 0.9314, 0.256], ["Zr", 0.0459, 0.1251, 0.1013], ["O", 0.7024, 0.5354, 0.8393], ["O", 0.844, 0.5407, 0.2447], ["O", 0.8522, 0.3427, 0.3907], ["Zr", 0.6744, 0.3532, 0.8038], ["O", 0.7697, 0.7721, 0.3244], ["O", 0.8876, 0.0472, 0.9804], ["O", 0.8284, 0.9689, 0.7587], ["Zr", 0.4225, 0.124, 0.6811], ["Zr", 0.2561, 0.5378, 0.0198], ["Zr", 0.9017, 0.1428, 0.8083], ["O", 0.1798, 0.9779, 0.0106], ["Zr", 0.5217, 0.9014, 0.8483], ["O", 0.025, 0.8594, 0.903], ["O", 0.5166, 0.2736, 0.7366], ["Zr", 0.2207, 0.339, 0.237], ["O", 0.8824, 0.8204, 0.0944], ["O", 0.8243, 0.0042, 0.4298], ["O", 0.0374, 0.5324, 0.7914], ["O", 0.161, 0.5122, 0.1751], ["O", 0.2081, 0.261, 0.4156], ["Zr", 0.4337, 0.7974, 0.1634], ["Zr", 0.7557, 0.6278, 0.6834], ["O", 0.5027, 0.4216, 0.5479], ["O", 0.6308, 0.7564, 0.8326], ["O", 0.4022, 0.6349, 0.0589], ["O", 0.8752, 0.3348, 0.8082], ["O", 0.5145, 0.7079, 0.3103], ["O", 0.9188, 0.6067, 0.5863], ["Zr", 0.9055, 0.6367, 0.3918], ["Zr", 0.0741, 0.487, 0.6079], ["Zr", 0.717, 0.1209, 0.057], ["O", 0.349, 0.3901, 0.1042], ["O", 0.4204, 0.9816, 0.226], ["O", 0.514, 0.4113, 0.9165], ["O", 0.9431, 0.4365, 0.0287], ["O", 0.8703, 0.1506, 0.1917], ["O", 0.5201, 0.1703, 0.0725], ["O", 0.6617, 0.9629, 0.9602], ["O", 0.4186, 0.8922, 0.0054], ["O", 0.5859, 0.945, 0.4594], ["O", 0.7294, 0.436, 0.6373], ["Zr", 0.2019, 0.6328, 0.333], ["Zr", 0.0825, 0.8254, 0.1011], ["Ti", 0.8574, 0.1782, 0.4492], ["Zr", 0.872, 0.3594, 0.1933], ["O", 0.6796, 0.0118, 0.2149], ["O", 0.4011, 0.5892, 0.8133], ["O", 0.5721, 0.0098, 0.7027], ["O", 0.2749, 0.7129, 0.4782], ["O", 0.0302, 0.7333, 0.2939], ["O", 0.5146, 0.693, 0.6047], ["Zr", 0.3626, 0.0678, 0.0611], ["Zr", 0.1946, 0.9502, 0.8034], ["O", 0.1259, 0.671, 0.9799], ["Zr", 0.3713, 0.4092, 0.7692], ["O", 0.0142, 0.1332, 0.4526], ["Zr", 0.6683, 0.4019, 0.4629], ["O", 0.8703, 0.7134, 0.8124], ["O", 0.5958, 0.4503, 0.2935], ["O", 0.7116, 0.5933, 0.4525], ["O", 0.3612, 0.8456, 0.7624], ["O", 0.0383, 0.2198, 0.9331]]}, "run_times": ["r²SCAN and HSE06 on the channel's crystal in our DFT code (4 atoms): 11 s on 16 vCPUs (Intel Xeon).", "melt, quench and vibrations of the glass with PET-MAD, 6 runs (99 atoms): 1,673 to 2,534 s each on 4 vCPUs (AMD EPYC, Intel Xeon).", "r²SCAN relaxation of the glass in our DFT code, 6 runs (99 atoms): 88 to 442 s each on 16 vCPUs (AMD EPYC, Intel Xeon).", "levels of the glass in our DFT code, once with HSE06 and twice with dielectric-dependent PBE0, 6 runs (99 atoms): 208 to 513 s each on 16 vCPUs (AMD EPYC, Intel Xeon).", "melt and quench of the insulator on the channel with PET-MAD, 10 runs (282 atoms): 1,177 to 1,842 s each on 16 vCPUs (AMD EPYC).", "r²SCAN relaxation of the stack in our DFT code, 10 runs (372 atoms): 334 to 825 s each on 16 vCPUs (AMD EPYC, Intel Xeon)."]}